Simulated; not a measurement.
{"material": "amorphous Ge₂₈Sb₂₇Te₃₉Se₆", "nominal_atomic_percent": {"Ge": 28.0, "Sb": 27.0, "Se": 6.0, "Te": 39.0}, "how_its_cells_were_made": "A learned potential (a NEP) cooled 6 melts of about 100 atoms (starting temperature 1200 K) at 0.7 to 2.1 K/ps, under 0.3 GPa, and another, PET-MAD, annealed them. VASP, in r²SCAN+rVV10 without spin, then relaxed each glass's atoms and volume at 0 K. The melts were cooled under a load, which was chosen to bring six trial glasses near their measured densities. So fast a quench leaves more disorder than a real glass has, and the composition may really crystallise or unmix.", "cell": "Number 5 of 6. One cell's values scatter about the glass's.", "atoms_in_the_cell": {"Ge": 27, "Sb": 26, "Se": 6, "Te": 38}, "structure": {"method": "A learned potential's quench, last relaxed in r²SCAN+rVV10 by our DFT code.", "cubic_cell_side_angstrom": 14.528, "positions_angstrom": {"Ge": [[13.08, 11.55, 6.02], [5.22, 13.5, 1.14], [1.86, 1.66, 11.57], [11.92, 13.58, 0.36], [8.93, 11.96, 12.43], [6.46, 12.45, 12.29], [0.24, 7.78, 4.74], [14.45, 0.8, 13.08], [6.05, 8.38, 1.33], [0.73, 14.05, 8.31], [4.06, 9.75, 10.29], [10.97, 5.61, 12.51], [9.4, 6.97, 1.51], [11.37, 0.07, 9.73], [7.25, 10.44, 0.49], [8.36, 0.6, 3.5], [13.37, 1.05, 1.57], [10.03, 7.65, 13.69], [6.0, 0.43, 12.54], [8.54, 12.48, 3.85], [12.7, 8.0, 3.15], [2.27, 7.04, 8.57], [7.47, 7.4, 3.06], [12.36, 11.15, 0.8], [11.82, 0.7, 6.13], [3.31, 2.47, 2.56], [7.91, 0.05, 7.68]], "Sb": [[5.33, 14.47, 4.65], [10.91, 7.69, 6.3], [2.94, 3.18, 5.29], [3.94, 1.02, 6.91], [13.86, 1.7, 7.61], [6.18, 6.63, 13.82], [13.67, 9.23, 11.05], [2.33, 6.21, 2.02], [9.65, 3.34, 11.78], [9.74, 7.75, 8.99], [5.88, 5.68, 6.69], [13.54, 4.85, 7.52], [1.74, 4.96, 13.96], [0.57, 1.63, 4.96], [4.44, 3.91, 13.81], [8.14, 1.26, 14.03], [6.17, 1.84, 10.23], [4.02, 9.52, 6.03], [12.24, 2.23, 13.75], [0.47, 10.64, 1.08], [1.72, 4.28, 8.37], [6.43, 8.44, 7.35], [10.74, 3.06, 5.3], [7.24, 4.54, 10.76], [3.09, 9.1, 12.73], [10.61, 10.57, 6.41]], "Se": [[12.82, 4.77, 13.8], [10.31, 13.83, 7.39], [5.11, 11.16, 13.84], [0.74, 14.22, 0.53], [6.52, 11.72, 2.57], [4.54, 4.66, 2.03]], "Te": [[2.45, 10.28, 8.31], [10.95, 10.02, 2.67], [3.28, 13.41, 3.02], [10.92, 2.78, 9.38], [12.13, 6.68, 10.33], [1.08, 7.28, 11.54], [7.92, 8.19, 12.18], [9.25, 13.22, 0.35], [5.9, 11.55, 9.89], [12.76, 13.37, 12.31], [13.7, 7.8, 7.25], [2.07, 13.56, 6.16], [0.83, 3.41, 1.66], [3.92, 3.41, 10.8], [3.63, 8.85, 2.06], [12.68, 13.54, 4.32], [13.61, 12.08, 8.56], [0.19, 3.57, 10.7], [11.57, 9.8, 13.07], [4.8, 7.25, 9.77], [8.06, 9.06, 4.92], [8.25, 4.79, 8.16], [6.47, 1.47, 1.83], [1.05, 11.09, 12.79], [8.99, 14.26, 10.98], [10.52, 10.51, 9.26], [2.5, 14.04, 10.19], [7.87, 2.0, 5.74], [11.38, 5.76, 2.62], [7.3, 5.13, 4.29], [8.15, 4.9, 0.35], [10.35, 2.2, 2.64], [13.64, 4.22, 4.73], [3.73, 1.02, 13.84], [0.51, 10.48, 4.6], [14.21, 7.93, 0.93], [2.99, 6.88, 5.82], [6.89, 12.51, 6.1]]}}, "density": {"method": "The volume that VASP's r²SCAN+rVV10 gave after the learned potential's quench.", "known_error": "It was about 4% under the measured density in 32 chalcogenide glasses and films.", "g_per_cm3": 5.66}, "thermal_conductivity": {"method": "Calculated by the harmonic theory of Allen and Feldman, in r²SCAN+rVV10 without spin, by our plane-wave PAW DFT code. That relaxed the cell's atoms again at its volume, to 0.003 eV/Å, and found its force constants by perturbation theory, at 300 eV and Γ. They were interpolated to 4×4×4 wavevectors. The long-ranged forces of the Born charges are left out in this cell, where the filled and empty levels at that k-point, which may be a defect's, lie within 0.5 eV, and the levels there are smeared by 0.05 eV. A mode's diffusivity sums its couplings to the others by the heat flux, and we gave that sum's delta function a Gaussian's standard deviation of 0.32 meV, which is four spacings of the lower half of the modes. The modes have Bose–Einstein statistics, and the structure is frozen at every temperature. Anharmonicity, the long free paths of sound waves, any electrons' heat and a film's interfaces are left out.", "known_error": "It usually reads low, and it failed its check on changes. For about 35 chalcogenide glasses and films at room temperature, it gave a median of about 0.75 of the measured value, and 0.6 to 1.15 for eight in ten. Most bulk selenides read about 0.7, as did Ge₂Sb₂Te₅, the best-measured film, while one laboratory's films and two Te-rich glasses mostly read high. It followed the changes among bulk Ge–Ga–Se glasses, but among like tellurides it did worse than assuming none. Other temperatures are unchecked, and many such glasses soften or crystallise below 600 K.", "at_300_k_w_per_m_k": 0.149, "along_x_y_and_z_at_300_k_w_per_m_k": [0.157, 0.149, 0.142], "by_temperature_w_per_m_k": {"100 K": 0.139, "150 K": 0.145, "200 K": 0.147, "250 K": 0.148, "300 K": 0.149, "400 K": 0.15, "500 K": 0.15, "600 K": 0.15}}, "notes_on_the_results": {"remarks": ["2 of the 6 melts showed Bragg peaks at first, and ended amorphous only when cooled again, faster."]}, "run_times": ["r²SCAN+rVV10 relaxation, perturbation theory and Allen–Feldman sums in our DFT code (97 atoms): 1,045 s on 16 vCPUs (AMD EPYC)."]}